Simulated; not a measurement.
{"formula": "MgNiVO(PO4)2", "space_group": "Pnma", "property": "electric field gradients and quadrupole couplings", "method": {"name": "r²SCAN+U (U = 2.4 eV on Ni and 1 eV on V)", "program": "our DFT code", "known_error": "In our tests on 74 crystals, none a known magnet or with a U, 83 quadrupole couplings lay typically 10% from the measured ones, but small ones can be far off, and in four salts with nearly degenerate d orbitals Fe's Mössbauer splittings were mostly 1.6 to 3 times too large."}, "notes": ["The gradients are for atoms at rest. Vzz is the tensor's principal value of largest size. A coupling is the size of eQVzz/h, for the isotope's tabulated quadrupole moment Q (Stone, IAEA, INDC(NDS)-0833, 2021). A site's number counts its element's sites in the structure's order.", "The gradient at Ni is less sure than the known error says. In our repeats of gradients over 0.3 × 10²¹ V/m² that passed our other checks, our DFT code's and VASP's sizes differed by over a quarter at 17 of 48 sites of Ni and 12 of 44 of Ir, against 4% of all others.", "The gradients are those of the magnetic state, whose order, uneven filling of the orbitals or slight distortion can give a site a gradient or an asymmetry that the structure's symmetry forbids. Where it makes a site's atoms differ, the largest is given. An NQR line leaves out the hyperfine field of that order, which would split it.", "The remaining notes are on the crystal's structure and ground state.", "In our tests on oxides, the gap in r²SCAN with a U missed measured ones by 0.5 eV on average, and was about as often too wide as too narrow.", "r²SCAN+U can choose the wrong magnetic order, or give one to a crystal that really has none."], "caution": "Some of these results are doubtful; see the notes after them.", "values": {"sites": {"Mg": {"Vzz_1e21_V_per_m2": 0.79, "asymmetry": 0.38, "isotope": "25Mg", "quadrupole_coupling_size_MHz": 3.79, "highest_NQR_line_MHz": 1.11}, "Ni": {"Vzz_1e21_V_per_m2": 3.42, "asymmetry": 0.76, "isotope": "61Ni", "quadrupole_coupling_size_MHz": 13.4, "highest_NQR_line_MHz": 7.32}, "V": {"Vzz_1e21_V_per_m2": 3.33, "asymmetry": 0.33, "Vzz_axis": "at 18° to its shortest bond (to O)", "isotope": "51V", "quadrupole_coupling_size_MHz": 4.19, "highest_NQR_line_MHz": 0.889}, "P1": {"Vzz_1e21_V_per_m2": -1.76, "asymmetry": 0.95}, "P2": {"Vzz_1e21_V_per_m2": 1.09, "asymmetry": 0.26}, "O1": {"Vzz_1e21_V_per_m2": 10.3, "asymmetry": 0.09, "isotope": "17O", "quadrupole_coupling_size_MHz": 6.37, "highest_NQR_line_MHz": 1.91}, "O2": {"Vzz_1e21_V_per_m2": -4.52, "asymmetry": 0.33, "isotope": "17O", "quadrupole_coupling_size_MHz": 2.8, "highest_NQR_line_MHz": 0.822}, "O3": {"Vzz_1e21_V_per_m2": -8.03, "asymmetry": 0.86, "isotope": "17O", "quadrupole_coupling_size_MHz": 4.97, "highest_NQR_line_MHz": 1.35}, "O4": {"Vzz_1e21_V_per_m2": -8.28, "asymmetry": 0.99, "isotope": "17O", "quadrupole_coupling_size_MHz": 5.12, "highest_NQR_line_MHz": 1.36}, "O5": {"Vzz_1e21_V_per_m2": -8.78, "asymmetry": 0.97, "isotope": "17O", "quadrupole_coupling_size_MHz": 5.44, "highest_NQR_line_MHz": 1.45}, "O6": {"Vzz_1e21_V_per_m2": 8.91, "asymmetry": 0.71, "isotope": "17O", "quadrupole_coupling_size_MHz": 5.52, "highest_NQR_line_MHz": 1.53}, "O7": {"Vzz_1e21_V_per_m2": 8.05, "asymmetry": 0.77, "isotope": "17O", "quadrupole_coupling_size_MHz": 4.98, "highest_NQR_line_MHz": 1.37}}}, "structure": {"cell": {"a": 13.918, "b": 6.219, "c": 7.32}, "sites": [["Mg", "4c", 0.2226, 0.25, 0.0741], ["Ni", "4a", 0, 0, 0], ["V", "4c", 0.1184, 0.25, 0.6495], ["P", "4c", 0.3076, 0.25, 0.6227], ["P", "4c", 0.4304, 0.25, 0.1446], ["O", "4c", 0.0102, 0.25, 0.4942], ["O", "4c", 0.0608, 0.25, 0.8533], ["O", "4c", 0.2301, 0.25, 0.4711], ["O", "4c", 0.2452, 0.25, 0.7997], ["O", "4c", 0.4736, 0.25, 0.3358], ["O", "8d", 0.1355, 0.5378, 0.1141], ["O", "8d", 0.1402, 0.5613, 0.6217]], "relaxed_in": "r²SCAN+U (U = 2.4 eV on Ni and 1 eV on V)", "starting_structure": "a calculated one from the Materials Project"}, "ground_state": {"method": "r²SCAN+U", "program": "our DFT code", "energy_above_hull_meV_per_atom": 31, "magnetic_order": "antiferromagnetic"}, "notes_on_the_results": {"notes": ["By Löwdin's projections, V's d orbitals hold 3.14 electrons, and dxy + dx²−y² − (dxz + dyz)/2 − dz² is +0.40, with z along the axis of Vzz. These counts move charge from anions to cations, so they compare only between sites with like neighbours, and to about 0.03 electron. A positive imbalance makes Vzz more positive, but uneven p orbitals, which aren't counted, often outweigh it.", "Where the asymmetry is near 1, Vzz's sign and axis say little.", "The remaining notes are on the crystal's structure and ground state.", "The electrons with a U may settle in several states, and this is the lowest that a search found in this cell."]}, "run_times": {"this_property": ["Our DFT code, r²SCAN+U single point with electric field gradients (112 atoms, 32 k-points, spin-polarised): 9.1 min on 16 vCPUs (AMD EPYC).", "Our DFT code, r²SCAN+U single point (112 atoms, 32 k-points, spin-polarised): 7.6 min on 16 vCPUs (AMD EPYC).", "Together these used 4.4 vCPU-hours."]}}